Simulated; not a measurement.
{"formula": "Li4Pt2CdZn", "space_group": "P-4m2", "property": "plasma frequency and Fermi velocity", "method": {"name": "r²SCAN", "program": "The DFT code and BoltzTraP2 26.3.1", "known_error": "In our tests on 28 metals, its plasma frequencies missed the measured ones by 13% in the median and were mostly too high, most of all in the magnets Fe and FeSn, at 1.7 and 2.6 times the measured."}, "notes": ["BoltzTraP2 interpolated the bands from 2696 irreducible k-points. The sums over the Fermi surface are at 300 K, without spin–orbit coupling. The plasma frequency is Drude's, unscreened. All electrons are taken to have one mean free path λ, which isn't calculated. Correlations that make electrons heavier are left out."], "structure": {"cell": {"a": 4.258, "c": 6.466}, "sites": [["Li", "1a", 0, 0, 0], ["Li", "1c", 0.5, 0.5, 0.5], ["Li", "2g", 0, 0.5, 0.2713], ["Pt", "2g", 0, 0.5, 0.7277], ["Cd", "1b", 0.5, 0.5, 0], ["Zn", "1d", 0, 0, 0.5]], "relaxed_in": "r²SCAN", "starting_structure": "a calculated one from the Open Quantum Materials Database"}, "values": {"plasma_frequency_eV": 5.84, "rms_fermi_velocity_1e5_m_per_s": 8.35, "resistivity_times_mean_free_path_1e-16_ohm_m2": 12.9, "lowest_plasma_frequency_eV": 5.74, "highest_plasma_frequency_eV": 6.05, "resistivity_times_mean_free_path_along_best_axis_1e-16_ohm_m2": 12.3, "resistivity_times_mean_free_path_along_worst_axis_1e-16_ohm_m2": 13.3}, "ground_state": {"method": "r²SCAN", "program": "dft", "energy_above_hull_meV_per_atom": 0, "magnetic_order": "none"}, "notes_on_the_results": {"notes": ["The plasma frequency is 5.74 eV in the ab plane and 6.05 along c, with a root mean square of 5.84. On their own k-mesh, these sums have 0.27 states per eV and atom at the Fermi level.", "The resistivity times λ is 13.3 × 10⁻¹⁶ Ω m² in the ab plane and 12.3 along c, with a harmonic mean of 12.9."]}, "run_times": {"this_property": ["r²SCAN single point with band energies, 2 runs (8 atoms, 384 k-points): 29 s (bands at 75 k-points) and 30 s (bands at 168 k-points) on 4 vCPUs (Intel Xeon).", "r²SCAN single point with band energies, 8 runs (8 atoms, 384 k-points): from 9 s (bands at 320 k-points) to 29 s (bands at 1,348 k-points) on 16 vCPUs (Intel Xeon), summing to 2.5 min.", "BoltzTraP2, band interpolation and Boltzmann transport, 5 runs (8 atoms, 6 bands): from 11 s (168 irreducible k-points) to 57 s (2,696 irreducible k-points) on 4 vCPUs (Intel Xeon), summing to 1.8 min.", "Together these used 51 vCPU-minutes."]}}